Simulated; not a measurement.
{"formula": "CdGe0.5Si0.5As2", "space_group": "I-42d", "property": "random alloy", "of": {"alloy": "CdGe1-xSixAs2", "x": 0.5}, "method": {"name": "r²SCAN+rVV10 on a special quasirandom cell of 96 atoms, at 0 K and without the entropy of mixing; the gap is HSE06's without spin–orbit coupling, self-consistent on one k-point, plus what a dense mesh adds in the end members, and with degenerate band edges averaged", "program": "The DFT code, and icet 4.0 for the arrangement", "known_error": "In our tests on 14 alloys of tetrahedral semiconductors, the gap (with spin–orbit coupling, where that was calculated) was on average 0.2 eV narrower than the measured one (mostly at low temperature); outside the nitrides the bowing was on average 0.1 eV off, and usually too small; and six alloys' interaction parameters lay on average 0.03 eV from those fitted to phase diagrams, usually above."}, "notes": ["The distances are means over each shared site's 4 nearest atoms."], "structure": {"cell": {"a": 5.927, "c": 11.061}, "sites": [["Cd", "4a", 0, 0, 0], [{"Ge": 0.5, "Si": 0.5}, "4b", 0, 0, 0.5], ["As", "8d", 0.2842, 0.25, 0.125]], "relaxed_in": "r²SCAN+rVV10", "starting_structure": "one between the relaxed CdGeAs2 and CdSiAs2, both begun in the structure of CdGeAs2, which is a calculated one from the Materials Project"}, "values": {"band_gap_eV": 0.98, "band_gap_with_spin_orbit_eV": null, "gap_type": "direct", "valence_top_at": "Γ", "conduction_bottom_at": "Γ", "bowing_at_this_x_eV": 0.16, "end_members_gaps_in_this_structure_eV": {"CdGeAs2": 0.52, "CdSiAs2": 1.51}, "mixing_energy_meV_per_atom": 0.8, "interaction_parameter_eV_per_shared_site": 0.013, "formation_energy_eV_per_atom": -0.16, "density_g_per_cm3": 5.34, "volume_Å3_per_atom": 24.29, "volume_above_vegards_law_percent": 0.0, "mean_nearest_neighbour_distances_Å": {"Ge–As": 2.43, "Si–As": 2.36}}, "ground_state": {"method": "r²SCAN+rVV10", "program": "dft", "energy_above_hull_meV_per_atom": 1}, "notes_on_the_results": {"notes": ["The gap with spin–orbit coupling has no value, since an end member's gap in r²SCAN+rVV10 is too narrow for the coupling's change to be told. Taken as it stands, the coupling's change of −0.04 eV would give 0.94 eV.", "The structure is the supercell's average, in CdGeAs2's symmetry, and the atoms lie up to 0.08 Å from its sites. A learned potential took the relaxation's first steps, and DFT finished it.", "The formation energy is relative to hcp Cd, diamond Ge, diamond Si and grey As."]}, "run_times": {"this_property": ["r²SCAN+rVV10 single point, 5 runs (8 atoms): from 4 s (75 k-points, light settings) to 9 s (256 k-points) on 4 vCPUs (AMD EPYC), summing to 35 s.", "r²SCAN+rVV10 relaxation (8 atoms, 200 k-points, 5 steps): 9 s on 16 vCPUs (AMD EPYC).", "r²SCAN+rVV10 single point with band energies, 3 runs (8 atoms, 147 k-points): from 8 s (bands at 3 k-points) to 13 s (bands at 70 k-points) on 4 vCPUs (AMD EPYC), summing to 30 s.", "The learned potential PET-MAD, first guess at the structure, which DFT may not use (8 atoms): 17 s on 4 vCPUs (AMD EPYC).", "r²SCAN+rVV10 single point, 4 runs (8 atoms): from 10 s (75 k-points, spin-polarised) to 14 s (96 k-points) on 4 vCPUs (AMD EPYC), summing to 49 s.", "r²SCAN+rVV10 relaxation (8 atoms, 75 k-points, 5 steps): 12 s on 4 vCPUs (AMD EPYC).", "r²SCAN+rVV10 relaxation (96 atoms, 2×2×2 k-mesh, 5 steps): 2.5 min on 16 vCPUs (AMD EPYC).", "r²SCAN+rVV10 single point with band energies, 4 runs (8 atoms): from 8 s (12 k-points, bands at 4 k-points) to 14 s (75 k-points, bands at 38 k-points) on 4 vCPUs (AMD EPYC), summing to 42 s.", "r²SCAN+rVV10 single point with band energies (96 atoms, 1 k-point, bands at 1 k-point): 29 s on 16 vCPUs (AMD EPYC).", "The learned potential PET-MAD, relaxations of the shaken end members, with the choice of their supercell (96 atoms): 53 s on 4 vCPUs (AMD EPYC).", "HSE06 single point with band energies, 4 runs (8 atoms, bands at 4 k-points): from 17 s (12 k-points) to 27 s (75 k-points) on 16 vCPUs (AMD EPYC), summing to 94 s.", "icet and the learned potential PET-MAD, search for a special quasirandom structure, and its relaxation to start DFT from (96 atoms): 31 s on 4 vCPUs (AMD EPYC).", "r²SCAN+rVV10+SOC single point with band energies, 2 runs (8 atoms, 12 k-points, bands at 4 k-points): 23 to 24 s each on 4 vCPUs (AMD EPYC).", "HSE06 single point with unfolded bands (96 atoms, 1 k-point, bands at 1 k-point): 21 min on 32 vCPUs (AMD EPYC).", "Together these used 13 vCPU-hours.", "Its runs, timed or not, include those on its pure end members."]}}